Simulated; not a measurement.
{"material": "amorphous SiO₂/largely crystalline HfO₂ with an oxide layer of 75% Ba and 25% Tb", "family": "dipole layers between amorphous silica and largely crystalline hafnia", "design": {"dopant": "Tb", "codopant": "Ba", "share": 75}, "added_cations_1e14_per_cm2": {"Ba": 5.44, "Tb": 1.81}, "method": "Learned potentials made this structure. NEP89 quenched the two films, and PET-MAD relaxed them, and then, with every mass set to 25 u, melted the middle of the stack at 5000 K, held it at 3200 K for 4.5 ps, cooled it to 1400 K in 9 ps and then to 100 K, and relaxed it. r²SCAN in our DFT code at 500 eV (PAW, Γ point, dipole correction) then relaxed it for up to 12 steps, towards 0.12 eV/Å. Atoms tagged 0 stayed where the potentials put them, and those tagged 2 moved as one body. The undoped stacks' and crystalline oxides' values were calculated beforehand in our DFT code, with the same PAW files. A threshold shift is the vacuum step of a blank, which is the same stack with a layer of HfO₂, less this stack's. The learned potential is poor for open 4f shells, so it melted Y in place of Tb, and only the DFT relaxation tells the two apart. There Tb is trivalent, with its 4f electrons held in the core, so their levels are left out of the gap.", "check_against_measurements": "This method missed its check: for six elements, differences between mean shifts were 0.32 V off, where 0.25 was allowed and predicting no change gives 0.44. That supports a large change's direction, and not its size. The other quantities are unchecked. No measured shift was compared for Ba. No measured shift was compared for Tb.", "limits": "There is no silicon channel, gate metal or fixed charge, and the layer was put at the interface by hand. The potentials have no explicit long-range electrostatics. PET-MAD's energies favour large dipoles more than r²SCAN's do, so it probably exaggerates differences between layers. The slab's free faces can set its gap. The melt's height is fixed by an assumed volume for each oxide, which the added thickness mostly repeats.", "note": "This is one small glass. Its step scatters from glass to glass by 0.6 to 1.2 V, depending on the layer, so only the mean of many is a prediction. A state's shares are as our DFT code divides it among the atoms, and another division would give other shares.", "caution": "Some of these results are doubtful; see the notes after them.", "zero_of_the_shifts": "The blank only adds HfO₂ to HfO₂, which should shift nothing, yet its vacuum step lies 0.26 ± 0.05 V from that of the stack with no layer, for an unknown cause. So the zero of these shifts is unsure by about that much, and those from the blank were mostly more negative than the measured ones.", "threshold_shift_of_all_cells_V": {"mean": -1.059, "standard_error": 0.084, "cells": 127, "mean_from_the_stack_with_no_layer": -0.798}, "r2SCAN": {"vacuum_step_hafnia_less_silica_eV": 1.151, "slab_gap_eV": 3.103, "highest_filled_state_shares": {"O": 0.96, "Si": 0.0, "Hf": 0.04, "Ba": 0.0, "Tb": 0.0}, "lowest_empty_state_shares": {"O": 0.64, "Si": 0.32, "Hf": 0.0, "Ba": 0.03, "Tb": 0.0}, "threshold_shift_V": -2.992, "largest_force_left_eV_per_angstrom": 0.108, "dopants": {"Ba": {"effective_coordination_number": 5.37, "oxygen_bond_angstrom": 2.699, "share_of_its_oxygens_on_Si": 0.48, "share_of_its_oxygens_on_Hf": 0.52}, "Tb": {"effective_coordination_number": 5.16, "oxygen_bond_angstrom": 2.259, "share_of_its_oxygens_on_Si": 0.7, "share_of_its_oxygens_on_Hf": 0.3}}, "Si_O_Si_bridges": 42, "oxygens_on_one_Si": 12, "O_O_bonds": 0}, "structure_from_the_learned_potentials": {"cell_angstrom": [10.5, 10.5, 30.0], "elements": "O Si O Si O O Si Si O Si O Si O O O O Si O O O O Si Si O O O Si O O O O O Si O O O O Si O O O O Si O O Si Si Si O O O Si O O Si O O O O O O Si Si O O O O O Si Si Si Si O Hf O O Hf O O O Hf Hf O O O Hf O Hf O Hf O O Hf O O O O Hf O O O O O Hf Hf O O Hf Hf O O Hf Hf O Hf O O Hf O O O O O O O O Hf O Hf O Hf O O O O O O Hf O O O Hf Hf Hf Ba O O O O Ba Ba Tb Ba O O Tb O Ba O O Ba", "tags": "00111000011111000101011110011001010101110110101111110011011000000000001111222222211212111121222212111111212122222222212111122221112212121111211111111111111111111", "positions_angstrom": [[10.264, 2.8, 5.614], [2.263, 7.018, 7.159], [6.789, 9.467, 13.599], [6.979, 2.48, 14.226], [3.316, 6.574, 11.339], [3.798, 2.827, 8.404], [10.419, 5.594, 7.654], [8.931, 3.667, 6.123], [3.517, 6.931, 6.156], [6.002, 0.127, 12.853], [4.339, 3.254, 10.903], [3.434, 2.363, 9.925], [0.499, 2.635, 12.421], [7.123, 1.294, 15.279], [2.628, 7.058, 8.739], [5.298, 7.05, 7.98], [6.586, 6.3, 8.572], [8.297, 3.415, 14.195], [7.691, 7.498, 8.637], [8.618, 6.611, 10.884], [1.378, 5.684, 6.976], [9.413, 3.692, 15.364], [3.464, 0.845, 14.662], [9.58, 2.325, 10.157], [2.815, 10.004, 15.215], [4.754, 1.205, 6.462], [3.985, 2.627, 6.799], [6.763, 1.638, 12.805], [2.532, 4.372, 13.243], [5.816, 10.239, 8.433], [1.142, 0.468, 6.245], [4.507, 0.473, 13.419], [9.658, 3.0, 8.685], [4.249, 1.656, 15.889], [2.437, 2.69, 6.251], [2.7, 4.986, 18.988], [10.167, 6.987, 8.431], [7.327, 5.657, 11.384], [1.861, 2.449, 10.256], [2.312, 1.873, 14.122], [7.506, 3.908, 5.337], [4.234, 8.69, 10.068], [4.975, 10.09, 9.921], [3.308, 9.922, 7.555], [0.477, 0.327, 11.107], [5.055, 7.336, 6.392], [0.584, 9.53, 10.134], [9.038, 7.458, 9.554], [6.279, 5.734, 10.049], [5.659, 3.432, 14.594], [9.597, 8.883, 10.073], [5.013, 3.116, 16.138], [1.452, 8.335, 6.651], [1.031, 9.946, 8.651], [2.982, 7.65, 10.219], [3.907, 0.808, 9.992], [5.306, 8.948, 6.169], [1.67, 8.503, 10.766], [5.974, 10.357, 11.18], [5.923, 6.235, 5.527], [10.247, 4.506, 8.837], [1.723, 9.815, 7.23], [6.281, 4.722, 6.098], [6.855, 5.044, 7.588], [4.933, 3.802, 6.17], [8.547, 2.899, 7.506], [9.44, 5.187, 6.433], [0.447, 2.175, 8.1], [0.943, 2.064, 6.53], [4.836, 10.209, 7.127], [1.505, 3.2, 13.615], [0.508, 1.946, 10.988], [3.867, 7.603, 20.03], [0.589, 9.127, 19.309], [0.633, 6.344, 24.6], [0.628, 8.786, 24.661], [9.383, 2.398, 24.238], [2.379, 6.394, 22.641], [4.128, 6.343, 24.598], [2.38, 1.146, 22.657], [2.379, 7.64, 24.23], [4.324, 3.738, 19.659], [8.638, 2.511, 19.17], [9.379, 9.118, 22.848], [9.249, 5.374, 18.727], [5.882, 2.398, 24.239], [9.484, 7.881, 18.628], [5.774, 1.065, 20.612], [2.032, 10.377, 18.85], [2.279, 6.395, 20.487], [5.876, 6.398, 22.64], [6.224, 3.062, 17.221], [0.632, 4.981, 23.123], [2.38, 3.864, 22.841], [7.631, 8.786, 24.663], [0.63, 3.543, 24.657], [7.64, 0.161, 21.002], [9.38, 7.642, 24.231], [0.574, 5.25, 20.997], [5.774, 5.28, 18.983], [7.807, 5.068, 20.924], [4.027, 2.469, 21.143], [4.145, 10.406, 20.937], [10.268, 6.601, 17.084], [4.13, 10.233, 23.139], [7.66, 7.688, 20.548], [9.383, 6.394, 22.644], [3.075, 5.997, 17.232], [7.631, 10.234, 23.141], [5.882, 3.869, 22.844], [7.631, 1.101, 24.616], [2.381, 2.396, 24.239], [0.63, 10.233, 23.14], [9.384, 3.864, 22.839], [7.634, 4.98, 23.12], [0.634, 1.099, 24.616], [4.128, 8.784, 24.659], [9.566, 1.272, 20.523], [4.131, 1.098, 24.614], [0.764, 2.293, 20.205], [7.832, 9.555, 16.923], [9.163, 5.144, 16.046], [0.619, 10.378, 21.027], [5.881, 9.122, 22.851], [7.634, 3.543, 24.654], [5.881, 1.15, 22.657], [5.879, 7.64, 24.23], [0.656, 7.734, 20.729], [7.66, 9.076, 18.929], [1.425, 5.685, 16.3], [4.13, 4.98, 23.122], [2.379, 9.119, 22.848], [1.604, 7.382, 18.262], [9.381, 1.145, 22.658], [10.217, 7.912, 15.649], [7.628, 6.346, 24.594], [6.09, 7.921, 18.558], [2.48, 1.197, 20.462], [3.313, 2.197, 18.805], [9.475, 10.445, 18.985], [4.13, 3.541, 24.655], [9.43, 6.498, 20.485], [7.574, 4.227, 19.153], [5.69, 6.829, 20.292], [1.131, 2.995, 17.755], [3.949, 4.256, 16.562], [6.358, 6.09, 12.618], [6.292, 0.224, 18.814], [0.43, 3.659, 14.737], [9.134, 10.126, 14.844], [2.027, 7.705, 14.368], [4.353, 4.951, 12.222], [6.784, 2.425, 10.212], [9.403, 2.427, 16.388], [6.198, 2.896, 19.936], [7.667, 1.334, 17.399], [4.122, 5.267, 21.054], [4.114, 9.569, 17.742], [7.752, 4.141, 11.454], [4.04, 7.248, 16.045], [6.52, 7.352, 15.212]]}, "structure_after_r2SCAN": {"cell_angstrom": [10.5, 10.5, 30.0], "elements": "O Si O Si O O Si Si O Si O Si O O O O Si O O O O Si Si O O O Si O O O O O Si O O O O Si O O O O Si O O Si Si Si O O O Si O O Si O O O O O O Si Si O O O O O Si Si Si Si O Hf O O Hf O O O Hf Hf O O O Hf O Hf O Hf O O Hf O O O O Hf O O O O O Hf Hf O O Hf Hf O O Hf Hf O Hf O O Hf O O O O O O O O Hf O Hf O Hf O O O O O O Hf O O O Hf Hf Hf Ba O O O O Ba Ba Tb Ba O O Tb O Ba O O Ba", "tags": "00111000011111000101011110011001010101110110101111110011011000000000001111222222211212111121222212111111212122222222212111122221112212121111211111111111111111111", "positions_angstrom": [[10.264, 2.8, 5.614], [2.263, 7.018, 7.159], [7.095, 9.387, 13.352], [7.166, 2.424, 13.839], [3.385, 6.578, 11.348], [3.798, 2.827, 8.404], [10.419, 5.594, 7.654], [8.931, 3.667, 6.123], [3.517, 6.931, 6.156], [6.255, 0.027, 12.656], [4.368, 3.272, 10.872], [3.46, 2.352, 9.938], [0.493, 2.71, 12.311], [7.218, 1.239, 14.898], [2.628, 7.058, 8.739], [5.298, 7.05, 7.98], [6.586, 6.3, 8.572], [8.515, 3.307, 13.823], [7.691, 7.498, 8.637], [8.674, 6.554, 10.842], [1.378, 5.684, 6.976], [9.522, 3.624, 15.08], [3.613, 0.792, 14.292], [9.582, 2.26, 10.113], [2.876, 9.998, 14.83], [4.754, 1.205, 6.462], [3.985, 2.627, 6.799], [6.992, 1.536, 12.449], [2.521, 4.424, 13.106], [5.816, 10.239, 8.433], [1.142, 0.468, 6.245], [4.74, 0.336, 13.16], [9.658, 3.0, 8.685], [4.391, 1.636, 15.48], [2.437, 2.69, 6.251], [2.852, 4.976, 18.454], [10.167, 6.987, 8.431], [7.385, 5.595, 11.32], [1.88, 2.369, 10.197], [2.567, 1.831, 13.579], [7.506, 3.908, 5.337], [4.203, 8.702, 10.031], [5.009, 10.058, 9.907], [3.308, 9.922, 7.555], [0.493, 0.303, 11.115], [5.055, 7.336, 6.392], [0.592, 9.512, 10.136], [9.04, 7.452, 9.551], [6.27, 5.774, 10.044], [5.798, 3.363, 14.068], [9.604, 8.873, 10.076], [5.138, 3.103, 15.629], [1.452, 8.335, 6.651], [1.031, 9.946, 8.651], [3.003, 7.626, 10.225], [3.997, 0.818, 10.021], [5.306, 8.948, 6.169], [1.667, 8.466, 10.762], [6.156, 10.212, 11.005], [5.923, 6.235, 5.527], [10.247, 4.506, 8.837], [1.723, 9.815, 7.23], [6.281, 4.722, 6.098], [6.855, 5.044, 7.588], [4.933, 3.802, 6.17], [8.547, 2.899, 7.506], [9.44, 5.187, 6.433], [0.447, 2.175, 8.1], [0.943, 2.064, 6.53], [4.836, 10.209, 7.127], [1.619, 3.156, 13.455], [0.514, 1.923, 10.945], [3.996, 7.434, 19.618], [0.687, 8.975, 18.821], [0.736, 6.082, 24.122], [0.731, 8.524, 24.184], [9.485, 2.136, 23.761], [2.482, 6.131, 22.163], [4.231, 6.081, 24.12], [2.483, 0.884, 22.179], [2.482, 7.377, 23.752], [4.395, 3.572, 19.142], [8.754, 2.374, 18.871], [9.482, 8.856, 22.37], [9.332, 5.211, 18.241], [5.984, 2.136, 23.761], [9.551, 7.728, 18.177], [5.829, 0.883, 20.157], [2.139, 10.223, 18.416], [2.423, 6.231, 20.065], [5.979, 6.135, 22.162], [6.348, 3.098, 16.69], [0.735, 4.718, 22.645], [2.482, 3.602, 22.364], [7.733, 8.524, 24.185], [0.733, 3.28, 24.18], [7.734, -0.101, 20.495], [9.482, 7.38, 23.754], [0.694, 5.022, 20.453], [5.869, 5.116, 18.54], [7.882, 4.86, 20.454], [4.18, 2.25, 20.617], [4.228, 10.208, 20.457], [10.39, 6.603, 16.566], [4.233, 9.97, 22.661], [7.768, 7.492, 20.118], [9.485, 6.132, 22.166], [3.145, 5.934, 16.671], [7.734, 9.972, 22.664], [5.984, 3.606, 22.366], [7.734, 0.838, 24.138], [2.483, 2.134, 23.762], [0.733, 9.97, 22.662], [9.486, 3.602, 22.362], [7.736, 4.718, 22.643], [0.736, 0.837, 24.138], [4.231, 8.522, 24.182], [9.638, 1.03, 20.108], [4.234, 0.836, 24.137], [0.822, 2.086, 20.0], [7.886, 9.466, 16.524], [9.292, 5.159, 15.538], [0.693, 10.12, 20.557], [5.984, 8.86, 22.374], [7.736, 3.281, 24.176], [5.983, 0.888, 22.179], [5.982, 7.378, 23.752], [0.773, 7.514, 20.204], [7.749, 8.933, 18.543], [1.513, 5.718, 15.694], [4.232, 4.718, 22.645], [2.482, 8.857, 22.37], [1.684, 7.372, 17.655], [9.484, 0.883, 22.18], [10.266, 7.916, 15.173], [7.731, 6.084, 24.116], [6.237, 7.72, 18.089], [2.558, 1.03, 19.989], [3.149, 2.209, 18.361], [9.577, 10.304, 18.488], [4.232, 3.279, 24.178], [9.54, 6.307, 20.018], [7.656, 4.065, 18.681], [5.81, 6.631, 19.853], [0.822, 3.271, 17.838], [4.096, 4.282, 15.931], [6.505, 6.002, 12.602], [6.296, 0.0, 18.386], [0.613, 3.352, 14.706], [9.352, 10.174, 14.544], [2.113, 7.71, 13.886], [4.469, 4.896, 12.303], [6.731, 2.361, 9.994], [9.307, 2.501, 16.214], [6.245, 2.635, 19.246], [7.636, 1.228, 17.066], [4.211, 5.034, 20.578], [4.177, 9.373, 17.324], [7.773, 4.072, 11.199], [4.134, 7.224, 15.567], [6.779, 7.386, 15.152]]}, "notes_on_the_results": {"known_limit": "Where our DFT code holds a lanthanide's 4f shell in the core, it uses pslibrary's PAW files with an added f projector. That projector was set by agreement with VASP, so a repeat in VASP isn't wholly independent. "}, "run_times": ["melt and quench of 2 cells with the learned potential PET-MAD, 64 runs (161 atoms): 2,252 to 5,806 s each on 4 vCPUs (AMD EPYC, Intel Xeon).", "r²SCAN relaxation in our DFT code, 127 runs (161 atoms): 147 to 1,047 s each on 16 vCPUs (AMD EPYC, Intel Xeon).", "HSE06 single point in our DFT code, 4 runs (161 atoms): 501 to 868 s each on 16 vCPUs (AMD EPYC, Intel Xeon)."]}